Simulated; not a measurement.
{"formula": "CrRu3Ir12", "space_group": "P4/mmm", "property": "Mössbauer parameters", "of": {"nucleus": "193Ir"}, "method": {"name": "r²SCAN", "program": "dft", "known_error": "These runs use the DFT code's usual PAW data, as the ground state did."}, "notes": ["The hyperfine field rests on the calculated magnetic order, leaves out its orbital and dipolar parts, which can be as large, and isn't given as a value. It has hardly been tested at this nucleus, and may be several times off.", "Spin–orbit coupling is left out, which can move the gradients at and beside Ir. In our tests it moved some heavy elements' by next to nothing, and Bi's in Bi₂Se₃ by over half.", "The gradients are those of the magnetic state, whose order, uneven filling of the orbitals or slight distortion can give a site a gradient or an asymmetry that the structure's symmetry forbids.", "The remaining notes are on the crystal's structure and ground state.", "r²SCAN can give a metal moments that are too large, or that the real one lacks, and can choose the wrong order."], "caution": "Some of these results are doubtful; see the notes after them.", "structure": {"cell": {"a": 3.822, "c": 15.306}, "sites": [["Cr", "1a", 0, 0, 0], ["Ru", "1b", 0, 0, 0.5], ["Ru", "2g", 0, 0, 0.2495], ["Ir", "1c", 0.5, 0.5, 0], ["Ir", "1d", 0.5, 0.5, 0.5], ["Ir", "2h", 0.5, 0.5, 0.2498], ["Ir", "4i", 0, 0.5, 0.1248], ["Ir", "4i", 0, 0.5, 0.3747]], "relaxed_in": "r²SCAN", "starting_structure": "a calculated one from the Alexandria database"}, "values": {"sites": {"Ir1": {"isomer_shift_mm_per_s": 0.54, "quadrupole_splitting_mm_per_s": -0.86, "Vzz_1e21_V_per_m2": -5.57, "asymmetry": 0, "Vzz_axis": "along c", "contact_hyperfine_field_T": null}, "Ir2": {"isomer_shift_mm_per_s": 0.44, "quadrupole_splitting_mm_per_s": 0.07, "Vzz_1e21_V_per_m2": 0.43, "asymmetry": 0, "Vzz_axis": "along c", "contact_hyperfine_field_T": null}, "Ir3": {"isomer_shift_mm_per_s": 0.46, "quadrupole_splitting_mm_per_s": 0.16, "Vzz_1e21_V_per_m2": 1.06, "asymmetry": 0, "Vzz_axis": "along c", "contact_hyperfine_field_T": null}, "Ir4": {"isomer_shift_mm_per_s": 0.51, "quadrupole_splitting_mm_per_s": -0.3, "Vzz_1e21_V_per_m2": -1.91, "asymmetry": 0.31, "Vzz_axis": "at right angles to c", "contact_hyperfine_field_T": null}, "Ir5": {"isomer_shift_mm_per_s": 0.44, "quadrupole_splitting_mm_per_s": 0.09, "Vzz_1e21_V_per_m2": 0.55, "asymmetry": 0.36, "Vzz_axis": "at right angles to c", "contact_hyperfine_field_T": null}}, "mean_isomer_shift_mm_per_s": 0.47}, "ground_state": {"method": "r²SCAN", "program": "dft", "energy_above_hull_meV_per_atom": null, "magnetic_order": "ferromagnetic"}, "notes_on_the_results": {"notes": ["The parameters are for atoms at rest. Velocities are for the γ ray of 73 keV. The splitting has the sign of eQVzz, for the ground level's tabulated quadrupole moment Q of +751 mb (Stone, IAEA, INDC(NDS)-0833, 2021). A site's number counts its element's sites in the structure's order.", "At Ir1 the calculation gives a contact hyperfine field of −38.3 T, counted as positive along the crystal's net spin moment.", "At Ir2, a coarser mesh of k-points changes the quadrupole splitting by 0.01 mm/s.", "At Ir2 the calculation gives a contact hyperfine field of +2.8 T, counted as positive along the crystal's net spin moment.", "At Ir3, a coarser mesh of k-points changes the quadrupole splitting by 0.03 mm/s.", "At Ir3 the calculation gives a contact hyperfine field of −3.0 T, counted as positive along the crystal's net spin moment.", "At Ir4 the calculation gives a contact hyperfine field of −26.5 T, counted as positive along the crystal's net spin moment.", "At Ir5, a coarser mesh of k-points changes the quadrupole splitting by 0.01 mm/s.", "At Ir5 the calculation gives a contact hyperfine field of +2.5 T, counted as positive along the crystal's net spin moment.", "By Löwdin's projections in the DFT code, Ir1's d orbitals hold 7.87 electrons, and dxy + dx²−y² − (dxz + dyz)/2 − dz² is +0.06, with z along the axis of Vzz; Ir3's d orbitals hold 7.84 electrons, and dxy + dx²−y² − (dxz + dyz)/2 − dz² is +0.02, with z along the axis of Vzz; Ir4's d orbitals hold 7.86 electrons, and dxy + dx²−y² − (dxz + dyz)/2 − dz² is +0.04, with z along the axis of Vzz. These counts move charge from anions to cations, so they compare only between sites with like neighbours, and to about 0.03 electron. A positive imbalance makes Vzz more positive, but uneven p orbitals, which aren't counted, often outweigh it.", "The isomer shift is against Ir metal, from the density at the nucleus by a straight line that is fitted to the measured shifts of 7 sites. So few sites make the known error itself unsure, and five of them are complex ions, which we calculated in salts of our own choice.", "The remaining notes are on the crystal's structure and ground state.", "We don't give the energy above the hull, which is in doubt."]}, "run_times": {"this_property": ["r²SCAN single point with electric field gradients (16 atoms, 864 k-points, spin-polarised): 2.7 min on 16 vCPUs (Intel Xeon).", "r²SCAN single point with electric field gradients on a coarser k-mesh as a check (16 atoms, 392 k-points, spin-polarised): 2.6 min on 4 vCPUs (Intel Xeon).", "r²SCAN single point (16 atoms, 1,152 k-points, spin-polarised): 1.7 min on 16 vCPUs (AMD EPYC).", "Together these used 81 vCPU-minutes."]}}